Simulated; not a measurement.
{"formula": "MgPd15In4", "space_group": "P4/mmm", "property": "Bader charges", "method": {"name": "r²SCAN, with Bader's analysis of the density", "program": "our DFT code", "known_error": "In our tests on over 100 crystals, our DFT code's and VASP's mean charges of an element differed by 0.01 e in the median, and by about 0.3 e at most, in perchlorates, where our DFT code's match a calculation with all the electrons."}, "notes": ["Sites are numbered by element in the order of the structure's list, and are given only where an element's atoms differ by 0.05 e or more.", "A Bader charge is not an oxidation state: in a salt it's usually smaller, and in an alloy it also counts how the atoms share the space.", "Our own script averages the atoms' charges, and gives any maximum of the density on a bond between two like atoms of a non-metal or metalloid to those atoms.", "Electrons between the atoms, as in an electride, count as an atom's unless the density has a maximum there."], "values": {"mean_charges_e": {"Mg": 1.62, "Pd": -0.34, "In": 0.85}, "charges_of_unlike_sites_e": {"Pd1": -0.51, "Pd2": -0.28, "Pd3": -0.29, "Pd4": -0.29, "Pd5": -0.42, "Pd6": -0.28}, "mean_basin_volumes_Å3": {"Mg": 5.4, "Pd": 16.9, "In": 14.5}}, "structure": {"cell": {"a": 3.982, "c": 19.968}, "sites": [["Mg", "1a", 0, 0, 0], ["Pd", "1c", 0.5, 0.5, 0], ["Pd", "2e", 0, 0.5, 0.5], ["Pd", "2h", 0.5, 0.5, 0.1973], ["Pd", "2h", 0.5, 0.5, 0.399], ["Pd", "4i", 0, 0.5, 0.0971], ["Pd", "4i", 0, 0.5, 0.2981], ["In", "2g", 0, 0, 0.1974], ["In", "2g", 0, 0, 0.3991]], "relaxed_in": "r²SCAN", "starting_structure": "a calculated one from the Alexandria database"}, "ground_state": {"method": "r²SCAN", "program": "our DFT code", "energy_above_hull_meV_per_atom": 28, "magnetic_order": "none"}, "run_times": {"this_property": ["Our DFT code, r²SCAN single point with Bader charges (20 atoms, 676 k-points): 57 s on 16 vCPUs (Intel Xeon)."]}}